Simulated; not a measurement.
{"formula": "Ca4AuSn3", "space_group": "P4/mmm", "property": "orbital make-up of the electronic states", "method": {"name": "r²SCAN, with Löwdin's projections of the states", "program": "our DFT code", "known_error": "In our tests on 61 crystals, our DFT code and VASP agreed within 0.05 eV on a centre and 1 point on a share nine times in ten, but another choice of orbitals often changes a share by 10 to 60% of itself, and typically moves a centre by 0.1 eV, or by 0.3 for an early metal's d and 0.7 for a metal's p."}, "notes": ["Our DFT code projects the states on free atoms' orbitals, made orthogonal by Löwdin's method, and our own script averages over energy, so counts and shares are approximate.", "A shell's centre is the mean energy of the middle 80% of its filled states, over all its element's atoms, and its marks are the means around their 10% and 90% points. Its count includes its share of the bonds, so a formally empty shell has one too.", "Energies are from the Fermi level, and states are counted down to −12 eV, or −17 for Sn 5s and Sn 5p. A shell may have gaps between its marks, so its centre is a mean and needn't be a level. Weight in a distant band can pull a mark far out, and the centre too.", "Densities of states are of both spins, and are converged to about 5%, except beside narrow peaks and in dips. Those at the Fermi level are averaged over about 0.1 eV, so beside a steep edge they take in its tail.", "The rest of the states lies in shells that aren't named, such as most elements' outer s, or in no orbital, as between the atoms. Most metals' empty p shells aren't projected on, so their neighbours' counts and shares take in part of that weight.", "The empty d shell of Ca is projected on for the shares, and not for the counts.", "The d shell of Ca is wide enough to take in part of the neighbours' states, so its weight at the Fermi level can be too high.", "These states are calculated without spin–orbit coupling, which would split Au 5d and Sn 5p."], "values": {"filled_shells": {"Au 5d": {"electrons_per_atom": 9.8, "centre_eV": -4.73, "lower_mark_eV": -5.2, "upper_mark_eV": -4.1}, "Sn 5s": {"electrons_per_atom": 1.7, "centre_eV": -7.14, "lower_mark_eV": -8.5, "upper_mark_eV": -3.7}, "Sn 5p": {"electrons_per_atom": 3.5, "centre_eV": -1.98, "lower_mark_eV": -4.4, "upper_mark_eV": -0.6}}, "states_at_the_fermi_level_per_eV_per_atom": 0.38, "mean_states_per_eV_per_atom_in_ranges_from_the_fermi_level": {"−1.5 to 0 eV": 0.46, "−0.3 to 0 eV": 0.33, "0 to 0.3 eV": 0.4, "0 to 1.5 eV": 0.44}, "shares_at_the_fermi_level_percent": {"Sn 5p": 40, "Ca 3d": 36, "Sn 5s": 5, "Au 5d": 1, "the rest": 18}, "states_at_the_fermi_level_per_eV_per_atom_of_its_element": {"Ca 3d": 0.27, "Au 5d": 0.032, "Sn 5s": 0.051, "Sn 5p": 0.4}}, "structure": {"cell": {"a": 3.552, "c": 16.997}, "sites": [["Ca", "2g", 0, 0, 0.108], ["Ca", "2g", 0, 0, 0.3671], ["Au", "1c", 0.5, 0.5, 0], ["Sn", "1d", 0.5, 0.5, 0.5], ["Sn", "2h", 0.5, 0.5, 0.2367]], "relaxed_in": "r²SCAN", "starting_structure": "a calculated one from the Alexandria database"}, "ground_state": {"method": "r²SCAN", "program": "our DFT code", "energy_above_hull_meV_per_atom": 51, "magnetic_order": "none"}, "notes_on_the_results": {"notes": ["Within 1.5 eV of the Fermi level the density of states, per eV and atom and averaged over about 0.1 eV, is highest (0.61) at +1.40 eV. Within 1.5 eV of the Fermi level it is lowest (0.31) at −0.20 eV."]}, "run_times": {"this_property": ["Our DFT code, r²SCAN single point with density of states, 2 runs (8 atoms, 300 k-points, 1,444-point k-mesh for the density of states): 15 s each on 16 vCPUs (AMD EPYC).", "Of these, the runs added for the analysis of the shells (methods run: r²SCAN) used 4.0 vCPU-minutes.", "Of these, the runs added for the analysis of the Fermi level (methods run: r²SCAN) used 4.0 vCPU-minutes.", "A calculation may also rest on runs that weren't added for it."]}}